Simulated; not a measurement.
{"series": "The resistivity of foreign atoms on the Al site 2d of Ni2Al3", "what_changes": "the foreign element", "about": "These values are gathered from the members' own records, and the series may have further members that aren't given here. A pair of members is compared in the methods that have both. The methods disagree on it if two put it in opposite orders, each by more than any stated margin, and it's otherwise too close to tell if one is within that margin. Signs are counted likewise. A percentage is null where the mean size is within the margin. Agreement between methods doesn't show that they're right.", "quantities": [{"quantity": "the added resistivity in the dilute limit, in µΩ·cm per at.%, as a mean over directions", "methods_and_checks": ["The cold residual resistivity of a lone relaxed defect, by plane-wave PAW DFT, with no spin–orbit coupling. This method passed its lab check on elemental metals. The main method differed from the measured residual resistivities of 67 solutes and vacancies, in 12 elemental metals, by 30% on average, where our limit for passing is 35%. The 6 vacancies were off by a factor of 1.6 on average (5 too high), and the 12 solutes in cobalt by a factor of 1.6 on average (11 too low). The worst was a magnetic solute, too low by a factor of 4.9 in r²SCAN, but within a quarter in three other functionals. The main method differed from 6 less certain values, among them Ru's only two, by a factor of 2.3 on average. We found no measurement for Rh, Ir or a compound."], "members": [{"member": "H bound to a vacancy on the Al site 2d", "r²SCAN": 10.9, "PBEsol": 9.68, "RPBE": 10.1, "LAK": 11.7}, {"member": "C bound to a vacancy on the Al site 2d", "note": "In r²SCAN it's only metastable, since the same atoms are 0.14 eV lower as a pair: C at a vacancy of Ni, near Ni on the Al site 2d.", "r²SCAN": 16.2, "PBEsol": 14.9, "RPBE": 15.7, "LAK": 15.6}, {"member": "N bound to a vacancy on the Al site 2d", "note": "In r²SCAN it's only metastable, since the same atoms are 0.67 eV lower as a pair: N at a vacancy of Ni, near Ni on the Al site 2d.", "r²SCAN": 38.3, "PBEsol": 35.5, "RPBE": 36.5, "LAK": 39.7}, {"member": "O bound to a vacancy on the Al site 2d", "note": "In r²SCAN it's only metastable, since the same atoms are 0.62 eV lower as a pair: O at a vacancy of Ni, near Ni on the Al site 2d.", "r²SCAN": 31.0, "PBEsol": 28.9, "RPBE": 29.3, "LAK": 33.0}, {"member": "F bound to a vacancy on the Al site 2d", "note": "In r²SCAN it's only metastable, since the same atoms are 0.43 eV lower as a pair: F at a vacancy of Ni, near Ni on the Al site 2d.", "r²SCAN": 28.1, "PBEsol": 25.9, "RPBE": 26.5, "LAK": 29.8}, {"member": "Mg", "r²SCAN": 2.47, "PBEsol": 2.31, "RPBE": 2.36, "LAK": 2.49}, {"member": "Si", "r²SCAN": 1.68, "PBEsol": 1.56, "RPBE": 1.63, "LAK": 1.63}, {"member": "Cl", "r²SCAN": 27.8, "PBEsol": 25.5, "RPBE": 26.3, "LAK": 29.9}, {"member": "Ti", "r²SCAN": 14.9, "PBEsol": 15.3, "RPBE": 14.8, "LAK": 13.5}, {"member": "Co", "note": "The small cell's value is 25% lower, so the large one's may not have converged. The functionals differ widely here. A magnetic defect's scattering depends on how near each puts its spin-split levels to the Fermi level, so the first one's value is no surer than the others'.", "r²SCAN": 22.8, "PBEsol": 36.2, "RPBE": 32.7}, {"member": "Cu", "r²SCAN": 5.64, "PBEsol": 5.05, "RPBE": 5.05, "LAK": 5.99}, {"member": "Ru", "note": "In r²SCAN it's only metastable, since the same atoms are 0.16 eV lower as a pair: Ru in a hole 2.4 Å from a vacancy on the Al site 2d.", "r²SCAN": 60.4, "PBEsol": 54.1, "RPBE": 55.0, "LAK": 63.0}, {"member": "W", "r²SCAN": 38.3, "PBEsol": 36.8, "RPBE": 36.9, "LAK": 36.4}], "agreement": {"margin": 0.1, "PBEsol against r²SCAN": {"on_each_member's_sign": {"agree": 13, "disagree": 0}, "on_each_pair's_order": {"agree": 72, "disagree": 5, "too_close_to_tell": 1}, "mean_difference": -0.522, "mean_absolute_difference_as_percent_of_the_mean_size": 11.5, "mean_absolute_difference_in_changes_between_members_as_percent_of_their_mean_size": 20.0}, "RPBE against r²SCAN": {"on_each_member's_sign": {"agree": 13, "disagree": 0}, "on_each_pair's_order": {"agree": 74, "disagree": 3, "too_close_to_tell": 1}, "mean_difference": -0.435, "mean_absolute_difference_as_percent_of_the_mean_size": 8.5, "mean_absolute_difference_in_changes_between_members_as_percent_of_their_mean_size": 15.0}, "LAK against r²SCAN": {"on_each_member's_sign": {"agree": 12, "disagree": 0}, "on_each_pair's_order": {"agree": 64, "disagree": 0, "too_close_to_tell": 2}, "mean_difference": 0.585, "mean_absolute_difference_as_percent_of_the_mean_size": 5.4, "mean_absolute_difference_in_changes_between_members_as_percent_of_their_mean_size": 8.3}}}]}